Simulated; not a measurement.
{"material": "amorphous SiO₂/largely crystalline HfO₂ with an oxide layer of 75% Ta and 25% Ga", "family": "dipole layers between amorphous silica and largely crystalline hafnia", "design": {"dopant": "Ga", "codopant": "Ta", "share": 75}, "added_cations_1e14_per_cm2": {"Ga": 1.81, "Ta": 5.44}, "method": "Learned potentials made this structure. NEP89 quenched the two films, and PET-MAD relaxed them, and then, with every mass set to 25 u, melted the middle of the stack at 5000 K, held it at 3200 K for 4.5 ps, cooled it to 1400 K in 9 ps and then to 100 K, and relaxed it. r²SCAN at 500 eV (PAW, Γ point, dipole correction) then relaxed it for up to 12 steps, towards 0.12 eV/Å. Atoms tagged 0 stayed where the potentials put them, and those tagged 2 moved as one body. The undoped stacks' and crystalline oxides' values were calculated beforehand in the DFT code, with the same PAW files. A threshold shift is the vacuum step of a blank, which is the same stack with a layer of HfO₂, less this stack's.", "check_against_measurements": "This method missed its check: for six elements, differences between mean shifts were 0.32 V off, where 0.25 was allowed and predicting no change gives 0.44. That supports a large change's direction, and not its size. The other quantities are unchecked. No measured shift was compared for Ga.", "limits": "There is no silicon channel, gate metal or fixed charge, and the layer was put at the interface by hand. The potentials have no explicit long-range electrostatics. PET-MAD's energies favour large dipoles more than r²SCAN's do, so it probably exaggerates differences between layers. The slab's free faces can set its gap. The melt's height is fixed by an assumed volume for each oxide, which the added thickness mostly repeats.", "note": "This is one small glass. Its step scatters from glass to glass by 0.6 to 1.2 V, depending on the layer, so only the mean of many is a prediction. A state's shares are as the DFT code divides it among the atoms, and another division would give other shares.", "zero_of_the_shifts": "The blank only adds HfO₂ to HfO₂, which should shift nothing, yet its vacuum step lies 0.26 ± 0.05 V from that of the stack with no layer, for an unknown cause. So the zero of these shifts is unsure by about that much, and those from the blank were mostly more negative than the measured ones. This layer's mean shift is negative from the blank and positive from the stack with no layer, so the calculation doesn't show which way it moves a threshold.", "threshold_shift_of_all_cells_V": {"mean": -0.124, "standard_error": 0.075, "cells": 127, "mean_from_the_stack_with_no_layer": 0.145}, "r2SCAN": {"vacuum_step_hafnia_less_silica_eV": -0.484, "slab_gap_eV": 4.032, "highest_filled_state_shares": {"O": 0.95, "Si": 0.0, "Hf": 0.04, "Ga": 0.0, "Ta": 0.0}, "lowest_empty_state_shares": {"O": 0.34, "Si": 0.01, "Hf": 0.03, "Ga": 0.0, "Ta": 0.62}, "threshold_shift_V": -1.357, "largest_force_left_eV_per_angstrom": 0.069, "dopants": {"Ga": {"effective_coordination_number": 3.9, "oxygen_bond_angstrom": 1.834, "share_of_its_oxygens_on_Si": 0.62, "share_of_its_oxygens_on_Hf": 0.25}, "Ta": {"effective_coordination_number": 4.78, "oxygen_bond_angstrom": 1.926, "share_of_its_oxygens_on_Si": 0.28, "share_of_its_oxygens_on_Hf": 0.48}}, "Si_O_Si_bridges": 41, "oxygens_on_one_Si": 13, "O_O_bonds": 0}, "structure_from_the_learned_potentials": {"cell_angstrom": [10.5, 10.5, 30.0], "elements": "O Si O Si O O Si Si O Si O Si O O O O Si O O O O Si Si O O O Si O O O O O Si O O O O Si O O O O Si O O Si Si Si O O O Si O O Si O O O O O O Si Si O O O O O Si Si Si Si O Hf O O Hf O O O Hf Hf O O O Hf O Hf O Hf O O Hf O O O O Hf O O O O O Hf Hf O O Hf Hf O O Hf Hf O Hf O O Hf O O O O O O O O Hf O Hf O Hf O O O O O O Hf O O O Hf Hf Hf O O Ga O Ta O O Ga O O O O O O O Ta O O Ta Ta O O Ta O O Ta", "tags": "00111000011111000101011110011001010101110110101111110011011000000000001111222222211212111121222212111111212122222222212111122221112212121111211111111111111111111111111111", "positions_angstrom": [[10.264, 2.8, 5.62], [2.263, 7.018, 7.165], [6.081, 5.389, 12.262], [8.049, 1.9, 11.05], [3.753, 6.326, 11.017], [3.798, 2.827, 8.41], [10.419, 5.594, 7.66], [8.931, 3.667, 6.129], [3.517, 6.931, 6.162], [3.168, 10.28, 11.234], [4.105, 1.01, 10.27], [3.579, 2.68, 10.039], [8.547, 6.454, 10.738], [2.236, 9.978, 15.086], [2.628, 7.058, 8.745], [5.298, 7.05, 7.985], [6.586, 6.3, 8.578], [0.613, 0.72, 16.836], [7.691, 7.498, 8.643], [6.166, 9.875, 11.088], [1.378, 5.684, 6.981], [8.105, 4.953, 15.527], [1.028, 9.785, 16.184], [9.222, 2.365, 10.06], [8.466, 0.516, 11.735], [4.754, 1.205, 6.468], [3.985, 2.627, 6.805], [6.69, 1.723, 10.132], [0.015, 3.565, 12.532], [5.816, 10.239, 8.439], [1.142, 0.468, 6.25], [3.18, 7.439, 14.334], [9.658, 3.0, 8.69], [1.872, 1.967, 13.478], [2.437, 2.69, 6.257], [2.447, 4.464, 12.924], [10.167, 6.987, 8.437], [7.486, 6.279, 12.03], [4.533, 3.755, 10.767], [1.633, 5.984, 16.145], [7.506, 3.908, 5.343], [1.398, 7.88, 10.693], [5.789, 0.381, 9.941], [3.308, 9.922, 7.56], [7.941, 3.055, 12.178], [5.055, 7.336, 6.398], [0.73, 9.283, 10.127], [9.044, 7.449, 9.552], [6.096, 5.658, 9.922], [7.697, 4.475, 17.033], [9.63, 8.875, 10.132], [5.015, 5.279, 11.053], [1.452, 8.335, 6.657], [1.031, 9.946, 8.657], [2.924, 7.5, 10.255], [2.175, 2.755, 10.87], [5.306, 8.948, 6.175], [3.678, 8.941, 10.449], [6.96, 7.746, 12.369], [5.923, 6.235, 5.533], [10.247, 4.506, 8.842], [1.723, 9.815, 7.235], [6.281, 4.722, 6.104], [6.855, 5.044, 7.593], [4.933, 3.802, 6.176], [8.547, 2.899, 7.512], [9.44, 5.187, 6.439], [0.447, 2.175, 8.105], [0.943, 2.064, 6.536], [4.836, 10.209, 7.133], [1.632, 3.161, 12.446], [9.012, 3.92, 13.046], [8.544, 5.488, 12.981], [0.031, 5.781, 17.269], [0.714, 6.367, 24.594], [0.708, 8.808, 24.655], [9.463, 2.421, 24.233], [2.459, 6.416, 22.635], [4.209, 6.366, 24.592], [2.46, 1.168, 22.651], [2.459, 7.662, 24.224], [2.002, 5.918, 14.213], [9.447, 9.902, 19.083], [9.46, 9.141, 22.842], [0.053, 7.259, 18.6], [5.962, 2.42, 24.233], [9.456, 5.027, 18.94], [5.923, 1.51, 20.501], [5.59, 8.216, 19.66], [2.414, 6.298, 20.546], [5.957, 6.42, 22.634], [0.756, 5.19, 21.031], [0.712, 5.003, 23.117], [2.46, 3.886, 22.836], [7.711, 8.809, 24.657], [0.711, 3.565, 24.652], [8.004, 7.641, 20.153], [9.46, 7.664, 24.226], [7.649, 10.45, 20.939], [0.307, 3.774, 16.942], [4.173, 0.069, 20.988], [7.773, 2.463, 20.633], [2.827, 8.034, 19.622], [9.626, 6.418, 20.456], [4.21, 10.255, 23.133], [0.641, 10.492, 21.029], [9.463, 6.416, 22.638], [9.315, 1.027, 20.413], [7.712, 10.256, 23.136], [5.962, 3.891, 22.838], [7.712, 1.123, 24.61], [2.461, 2.418, 24.233], [0.71, 10.255, 23.134], [9.464, 3.886, 22.834], [7.714, 5.003, 23.115], [0.714, 1.121, 24.61], [4.209, 8.807, 24.654], [0.874, 8.999, 19.424], [4.212, 1.121, 24.609], [3.729, 10.492, 12.678], [4.306, 5.661, 21.027], [4.357, 6.989, 16.96], [0.733, 2.291, 19.892], [5.962, 9.145, 22.846], [7.714, 3.566, 24.648], [5.961, 1.172, 22.651], [5.96, 7.663, 24.224], [6.246, 5.427, 18.911], [7.418, 9.183, 18.813], [5.886, 2.906, 18.938], [4.21, 5.002, 23.117], [2.46, 9.141, 22.842], [7.767, 5.162, 20.957], [9.461, 1.167, 22.652], [6.79, 0.016, 14.047], [7.709, 6.368, 24.588], [3.968, 2.61, 20.394], [2.397, 1.367, 20.594], [0.652, 7.756, 20.94], [7.032, 7.54, 17.501], [4.21, 3.564, 24.649], [7.772, 3.858, 19.126], [4.145, 9.529, 19.156], [6.19, 6.556, 20.564], [6.712, 5.748, 15.222], [9.254, 6.175, 15.711], [9.815, 7.732, 14.507], [2.594, 2.495, 17.984], [0.538, 2.273, 17.926], [1.541, 10.387, 11.063], [8.998, 8.874, 13.387], [3.119, 0.865, 14.166], [4.732, 4.431, 17.039], [4.39, 9.755, 17.131], [9.177, 2.191, 18.537], [1.892, 8.789, 17.188], [2.783, 5.029, 19.001], [10.252, 8.928, 15.786], [5.11, 8.82, 15.006], [3.957, 3.652, 18.54], [0.462, 6.762, 13.544], [2.32, 0.039, 19.117], [6.036, 6.018, 17.037], [3.506, 8.308, 15.976], [5.92, 0.153, 19.073], [8.732, 3.724, 14.653], [7.494, 9.601, 12.611], [7.179, 10.209, 16.946], [4.555, 1.273, 15.248], [5.79, 10.406, 15.726]]}, "structure_after_r2SCAN": {"cell_angstrom": [10.5, 10.5, 30.0], "elements": "O Si O Si O O Si Si O Si O Si O O O O Si O O O O Si Si O O O Si O O O O O Si O O O O Si O O O O Si O O Si Si Si O O O Si O O Si O O O O O O Si Si O O O O O Si Si Si Si O Hf O O Hf O O O Hf Hf O O O Hf O Hf O Hf O O Hf O O O O Hf O O O O O Hf Hf O O Hf Hf O O Hf Hf O Hf O O Hf O O O O O O O O Hf O Hf O Hf O O O O O O Hf O O O Hf Hf Hf O O Ga O Ta O O Ga O O O O O O O Ta O O Ta Ta O O Ta O O Ta", "tags": "00111000011111000101011110011001010101110110101111110011011000000000001111222222211212111121222212111111212122222222212111122221112212121111211111111111111111111111111111", "positions_angstrom": [[10.264, 2.8, 5.62], [2.263, 7.018, 7.165], [6.149, 5.336, 12.252], [8.099, 1.862, 11.062], [3.77, 6.277, 11.011], [3.798, 2.827, 8.41], [10.419, 5.594, 7.66], [8.931, 3.667, 6.129], [3.517, 6.931, 6.162], [3.228, 10.238, 11.228], [4.176, 0.968, 10.266], [3.643, 2.644, 10.045], [8.567, 6.444, 10.723], [2.566, 9.869, 15.123], [2.628, 7.058, 8.745], [5.298, 7.05, 7.985], [6.586, 6.3, 8.578], [0.931, 0.67, 16.827], [7.691, 7.498, 8.643], [6.284, 9.79, 11.058], [1.378, 5.684, 6.981], [8.357, 4.992, 15.455], [1.295, 9.732, 16.159], [9.238, 2.364, 10.056], [8.562, 0.48, 11.706], [4.754, 1.205, 6.468], [3.985, 2.627, 6.805], [6.729, 1.687, 10.162], [0.134, 3.453, 12.532], [5.816, 10.239, 8.439], [1.142, 0.468, 6.25], [3.463, 7.221, 14.485], [9.658, 3.0, 8.69], [2.035, 1.849, 13.51], [2.437, 2.69, 6.257], [2.571, 4.35, 13.011], [10.167, 6.987, 8.437], [7.554, 6.223, 12.042], [4.608, 3.718, 10.754], [1.641, 5.919, 16.195], [7.506, 3.908, 5.343], [1.418, 7.864, 10.691], [5.851, 0.332, 9.96], [3.308, 9.922, 7.56], [8.019, 2.998, 12.206], [5.055, 7.336, 6.398], [0.76, 9.272, 10.133], [9.05, 7.452, 9.546], [6.105, 5.664, 9.921], [8.334, 4.638, 17.057], [9.653, 8.87, 10.125], [5.055, 5.248, 11.062], [1.452, 8.335, 6.657], [1.031, 9.946, 8.657], [2.942, 7.466, 10.262], [2.265, 2.694, 10.908], [5.306, 8.948, 6.175], [3.719, 8.897, 10.437], [7.038, 7.678, 12.448], [5.923, 6.235, 5.533], [10.247, 4.506, 8.842], [1.723, 9.815, 7.235], [6.281, 4.722, 6.104], [6.855, 5.044, 7.593], [4.933, 3.802, 6.176], [8.547, 2.899, 7.512], [9.44, 5.187, 6.439], [0.447, 2.175, 8.105], [0.943, 2.064, 6.536], [4.836, 10.209, 7.133], [1.757, 3.063, 12.504], [9.136, 3.847, 13.026], [8.658, 5.417, 12.931], [-0.002, 5.667, 17.276], [1.118, 6.258, 24.65], [1.112, 8.7, 24.711], [9.867, 2.312, 24.289], [2.863, 6.307, 22.691], [4.613, 6.257, 24.648], [2.864, 1.06, 22.707], [2.863, 7.553, 24.28], [2.157, 5.816, 14.317], [9.811, 9.808, 19.113], [9.864, 9.032, 22.898], [0.243, 7.16, 18.582], [6.366, 2.312, 24.289], [9.859, 4.851, 19.09], [6.32, 1.37, 20.559], [5.96, 8.08, 19.715], [2.811, 6.172, 20.59], [6.361, 6.311, 22.69], [1.166, 5.082, 21.084], [1.116, 4.894, 23.173], [2.864, 3.778, 22.892], [8.115, 8.7, 24.713], [1.115, 3.456, 24.708], [8.373, 7.525, 20.208], [9.864, 7.556, 24.282], [8.037, 10.35, 20.991], [0.602, 3.693, 16.994], [4.555, -0.068, 21.043], [8.16, 2.355, 20.725], [3.185, 7.879, 19.569], [10.007, 6.304, 20.516], [4.614, 10.146, 23.189], [1.031, 10.365, 21.069], [9.867, 6.308, 22.694], [9.712, 0.918, 20.461], [8.116, 10.148, 23.192], [6.366, 3.782, 22.894], [8.116, 1.014, 24.666], [2.865, 2.309, 24.289], [1.114, 10.146, 23.19], [9.868, 3.778, 22.89], [8.118, 4.894, 23.171], [1.118, 1.012, 24.666], [4.612, 8.698, 24.71], [1.224, 8.853, 19.383], [4.616, 1.012, 24.665], [3.853, 10.43, 12.645], [4.707, 5.545, 21.086], [4.647, 6.906, 17.086], [1.119, 2.164, 19.922], [6.366, 9.036, 22.902], [8.118, 3.457, 24.704], [6.365, 1.064, 22.707], [6.364, 7.554, 24.28], [6.662, 5.312, 18.95], [7.788, 9.066, 18.853], [6.298, 2.776, 18.996], [4.614, 4.894, 23.172], [2.863, 9.032, 22.898], [8.144, 5.045, 21.021], [9.865, 1.058, 22.708], [7.032, -0.124, 14.07], [8.113, 6.259, 24.644], [4.336, 2.444, 20.391], [2.748, 1.203, 20.644], [1.055, 7.624, 20.91], [7.377, 7.461, 17.541], [4.614, 3.455, 24.705], [8.158, 3.728, 19.234], [4.516, 9.392, 19.233], [6.578, 6.434, 20.624], [6.872, 5.61, 15.285], [9.453, 6.245, 15.508], [10.086, 7.731, 14.397], [2.947, 2.4, 17.964], [0.896, 2.2, 17.951], [1.605, 10.363, 11.057], [9.225, 8.78, 13.202], [3.355, 0.792, 14.182], [5.163, 4.296, 17.112], [4.668, 9.659, 17.197], [9.536, 2.088, 18.616], [2.082, 8.704, 17.195], [3.23, 4.884, 19.072], [10.508, 8.983, 15.627], [5.344, 8.706, 15.064], [4.335, 3.49, 18.592], [0.778, 6.767, 13.471], [2.697, -0.097, 19.148], [6.319, 5.954, 17.122], [3.766, 8.201, 16.055], [6.298, 0.02, 19.132], [8.915, 3.696, 14.638], [7.66, 9.515, 12.582], [7.451, 10.116, 16.959], [4.82, 1.171, 15.236], [6.038, 10.298, 15.778]]}, "run_times": ["melt and quench of 2 cells with the learned potential PET-MAD, 64 runs (170 atoms): 2,412 to 5,219 s each on 4 vCPUs (AMD EPYC, Intel Xeon).", "r²SCAN relaxation, 128 runs (170 atoms): 120 to 754 s each on 16 vCPUs (AMD EPYC, Intel Xeon).", "HSE06 single point, 4 runs (170 atoms): 473 to 785 s each on 16 vCPUs (AMD EPYC, Intel Xeon)."]}